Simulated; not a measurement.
{"formula": "In3VO6", "space_group": "R-3", "property": "orbital make-up of the electronic states", "method": {"name": "r²SCAN+U (U = 1 eV on V), with Löwdin's projections of the states", "program": "our DFT code", "known_error": "In our tests on eleven compounds of Cr to Ni, VASP's U, which acts on other orbitals than our DFT code's, gave the d states 1 to 9 points more of the valence edge, in one made the lowest empty state another band's, and moved the d states' centre up by up to 0.4 eV and the anion's p down by up to 0.6 in the five where those were compared, while another choice of orbitals often changes a share by 10 to 60% of itself."}, "notes": ["Our DFT code projects the states on free atoms' orbitals, made orthogonal by Löwdin's method, and our own script averages over energy, so counts and shares are approximate.", "A shell's centre is the mean energy of the middle 80% of its filled states, over all its element's atoms, and its marks are the means around their 10% and 90% points. Its count includes its share of the bonds, so a formally empty shell has one too.", "What a shell has below the lowest energy that is counted, as in the 2s bands of N, O and F, is left out, so its count can be short.", "Energies are from the valence-band top, and states are counted down to −12 eV, or −17 for In 5s. A shell may have gaps between its marks, so its centre is a mean and needn't be a level. Weight in a distant band can pull a mark far out, and the centre too.", "The U lowers the filled states of the shell that it acts on and raises the empty ones, so these figures depend on its size.", "The shares of the highest filled and the lowest empty state are means over any states that are degenerate with them. Those within 0.3 eV can differ, since a flatter band nearby can outweigh that state.", "The rest of the states lies in shells that aren't named, such as most elements' outer s, or in no orbital, as between the atoms. At the lowest empty state it is so large that the named shells are a poor description. Most metals' empty p shells aren't projected on, so their neighbours' counts and shares take in part of that weight.", "These states are calculated without spin–orbit coupling, which would split In 5p.", "The remaining notes are on the crystal's structure and ground state.", "In our tests on oxides, the gap in r²SCAN with a U missed measured ones by 0.5 eV on average, and was about as often too wide as too narrow.", "r²SCAN+U can choose the wrong magnetic order, or give one to a crystal that really has none."], "caution": "The crystal's structure or ground state is in some doubt; see the notes after the results.", "structure": {"cell": {"a": 9.014, "c": 10.574}, "sites": [["In", "18f", 0.0422, 0.2676, 0.2061], ["V", "3a", 0, 0, 0], ["V", "3b", 0, 0, 0.5], ["O", "18f", 0.0245, 0.2061, 0.4023], ["O", "18f", 0.0261, 0.1859, 0.8807]], "relaxed_in": "r²SCAN+U (U = 1 eV on V)", "starting_structure": "a calculated one from the Alexandria database"}, "values": {"filled_shells": {"In 5s": {"electrons_per_atom": 0.5, "centre_eV": -6.58, "lower_mark_eV": -7.3, "upper_mark_eV": -4.2}, "In 5p": {"electrons_per_atom": 0.7, "centre_eV": -4.86, "lower_mark_eV": -6.2, "upper_mark_eV": -3.2}, "V 3d": {"electrons_per_atom": 3.0, "centre_eV": -2.21, "lower_mark_eV": -5.9, "upper_mark_eV": -0.2}, "O 2p": {"electrons_per_atom": 5.0, "centre_eV": -3.99, "lower_mark_eV": -6.4, "upper_mark_eV": -2.4}}, "shares_within_0.3_eV_of_the_valence_band_top_percent": {"V 3d": 77, "O 2p": 18, "In 5s": 2, "In 5p": 2, "the rest": 1}, "shares_within_0.3_eV_of_the_conduction_band_bottom_percent": {"In 5s": 44, "O 2p": 11, "In 5p": 4, "V 3d": 3, "the rest": 38}, "shares_of_the_highest_filled_state_percent": {"V 3d": 75, "O 2p": 23, "In 5p": 1, "the rest": 1}, "shares_of_the_lowest_empty_state_percent": {"In 5s": 48, "O 2p": 7, "V 3d": 2, "the rest": 43}, "other_spins_edge_below_the_valence_band_top_eV": 2.09, "other_spins_edge_above_the_conduction_band_bottom_eV": 0.1, "top_and_bottom_have_opposite_spins": false}, "ground_state": {"method": "r²SCAN+U", "program": "our DFT code", "energy_above_hull_meV_per_atom": 31, "magnetic_order": "ferromagnetic", "kind_of_order_is_decided_in_this_method": false}, "notes_on_the_results": {"notes": ["The remaining notes are on the crystal's structure and ground state.", "The magnetic order is undecided, since the lowest states are too close to rank with confidence.", "The gap depends on the order: in r²SCAN+U and on the same k-points, another state, with a net moment of 1.0 μB per formula unit, has a gap that is 0.13 eV wider.", "The electrons with a U may settle in several states, and this is the lowest that a search found in this cell."]}, "run_times": {"this_property": ["Our DFT code, r²SCAN+U single point with density of states (20 atoms, 5×5×5 k-mesh, 9×9×9 k-mesh for the density of states, spin-polarised): 40 s on 16 vCPUs (AMD EPYC)."]}}